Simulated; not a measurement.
{"formula": "MnPd2Te3", "space_group": "C2/m", "property": "magnetic ground state among collinear orders", "method": {"name": "r²SCAN", "program": "dft", "known_error": "On metals of V to Ni other than oxides and halides in our tests, it told rightly whether a magnet has a net moment or is an antiferromagnet in 82 of 96, made strong magnets' net moments 14% too large on average, and gave moments to 13 of 22 that have no magnetic order. Its competing phases and elements may have used any of our builds. Put on one zero, their energies agreed within 0.13 meV per atom in nine of ten, but about one magnetic run in fifty ended in another state."}, "notes": ["The moments are spins alone, and a site's is that within a sphere whose radius is about 0.4 of its atom's shortest bond.", "A label such as Pd1 counts that element's sites, in the structure's order.", "The values with spin–orbit coupling rest on a further run, with no atom moved and the spins started along c. All the others leave it out.", "Plain r²SCAN's moments in the antiferromagnetic metals that we tested were about right where the measured ones are large, but 1 to 2 μB too high where those are about 2 μB or less. Plain r²SCAN also gives moments, small or large, to many metals that have no magnetic order."], "caution": "Some of these results are doubtful; see the notes after them.", "values": {"magnetic_order": "antiferromagnetic", "kind_of_order_is_decided_in_this_method": true, "net_moment_μB_per_formula_unit": 0.0, "site_moments_μB": {"Mn": [4.01, -4.01], "Pd1": [0.07, -0.07], "Pd2": [0.16, -0.16], "Te1": [0.09, -0.09], "Te2": [0.09, -0.09], "Te3": [0.14, -0.14]}, "with_spin_orbit": {"sizes_of_spin_moments_μB": {"Mn": 4.02, "Pd": 0.11}}, "without_it_on_the_same_k_points": {"sizes_of_spin_moments_μB": {"Mn": 4.02, "Pd": 0.11}}, "list_of_orders": [{"order": "spins opposed in none of the Mn–Mn pairs at 4.08 Å, all at 5.96 Å and none at 7.13 Å", "energy_meV_per_magnetic_atom": -3.1}, {"order": "parallel spins", "energy_meV_per_magnetic_atom": 0}, {"order": "the ground state's order (spins opposed in none of the Mn–Mn pairs at 4.08 Å, none at 5.96 Å and all at 7.13 Å)", "energy_meV_per_magnetic_atom": 1.6}, {"order": "spins opposed in none of the Mn–Mn pairs at 4.08 Å, all at 5.96 Å and all at 7.13 Å", "energy_meV_per_magnetic_atom": 17.8}, {"order": "spins opposed in all of the Mn–Mn pairs at 4.08 Å, all at 5.96 Å and none at 7.13 Å", "energy_meV_per_magnetic_atom": 23}]}, "structure": {"cell": {"a": 20.056, "b": 4.084, "c": 7.142, "beta": 94.17}, "sites": [["Mn", "4i", 0.1473, 0, 0.0483], ["Pd", "4i", 0.2126, 0, 0.4114], ["Pd", "4i", 0.4564, 0, 0.8316], ["Te", "4i", 0.0812, 0, 0.3785], ["Te", "4i", 0.2498, 0, 0.7904], ["Te", "4i", 0.4099, 0, 0.1683]], "relaxed_in": "r²SCAN", "starting_structure": "a calculated one from the Alexandria database"}, "ground_state": {"method": "r²SCAN", "program": "dft", "energy_above_hull_meV_per_atom": 130}, "notes_on_the_results": {"notes": ["By their coarse meshes of k-points, the list's energies can be several meV off.", "Spins are parallel out to 5.90 Å, and opposed in all of the Mn–Mn pairs at 7.14 Å and in none at 7.18 Å.", "This is the lowest state found from 13 collinear starts. The list's distances and energies, per Mn, are from rougher runs with fewer k-points, on the structure relaxed from parallel spins. With the two compared states relaxed and with the full k-points, this state lies 4.3 meV per Mn below parallel spins. The order that is lowest in the list ends 0.9 meV per Mn above this one. The list leaves out further states, from +24 up."]}}